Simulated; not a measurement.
{"formula": "Nb3Ge", "space_group": "Pm-3n", "property": "dilute substitutional solute", "of": {"solute": "C", "on_the_site_of": "Ge"}, "method": {"name": "r²SCAN supercell, relaxed in a fixed cell and corrected for its strain", "program": "dft", "known_error": "In pure non-magnetic metals, plain r²SCAN missed 22 measured heats of solution by 0.13 eV on average and up to 0.5, 32 changes of volume by 0.6 Å³ and up to 3.8, with transition metals' the worst, and 18 bindings with a vacancy by 0.07 eV and up to 0.2, and all three heats at saturation were 0.3 to 0.7 eV too high; no compound was checked; no magnet was checked in this functional."}, "notes": ["One atom of C took the place of one of Ge in a ferromagnetic supercell of 64 atoms that repeats every 10.3 Å, and the atoms were relaxed in the fixed cell.", "The remaining notes are on the crystal's structure and ground state.", "A real form can lie above another if it is made at high pressure or temperature. DFT can also misrank two forms, as r²SCAN puts rutile above anatase, and hcp Co above bcc."], "caution": "The crystal's structure or ground state is in some doubt; see the notes after the results.", "structure": {"cell": {"a": 5.147}, "sites": [["Nb", "6c", 0.25, 0, 0.5], ["Ge", "2a", 0, 0, 0]], "relaxed_in": "r²SCAN", "starting_structure": "a calculated one from the Materials Project"}, "values": {"replaces": "Ge", "heat_of_solution_from_its_element_eV": 2.09, "chemical_potential_of_the_replaced_atom_for_that_heat_from_its_element_eV": -1.53, "heat_of_solution_at_saturation_eV": 3.86, "change_of_volume_Å3_per_solute_atom": -3.6}, "ground_state": {"method": "r²SCAN", "program": "dft", "energy_above_hull_meV_per_atom": 50, "magnetic_order": "ferromagnetic", "kind_of_order_is_decided_in_this_method": false}, "notes_on_the_results": {"notes": ["Its heat of solution on Ge is 2.09 eV, counted from graphite (space group P6_3/mmc). By these energies the host lies above a mixture of other phases, and so can't grow in equilibrium. The conditions that those would set stand in for its growth, with a chemical potential, counted from the element at 0 K, of −1.53 eV for Ge. At saturation the heat on Ge is 3.86 eV, with chemical potentials, counted from the elements at 0 K, of −1.77 eV for C and −1.53 eV for Ge, in equilibrium with solid Nb₂Ge from Alexandria and solid Nb₂C from the Materials Project. That heat depends on how stable solid Nb₂Ge really is, for which only a predicted structure was used. The higher the heat at saturation, the less dissolves there. The other elements' sites weren't calculated, and may be cheaper. The host lies 50 meV per atom above its competing phases of other formulas, and is taken as level with them for the chemical potentials, which is a convention: setting them by the host and some of those phases could move a heat by many times that much.", "Relaxing moves the nearest atoms: 12 Nb by between 0.14 Å inwards and 0.11 Å outwards. The C ends 1.01 Å off the site, and as nearest neighbours has 3 Nb at 2.19 Å. By the cell's stress and the host's bulk modulus, each atom of C would shrink the crystal by 3.6 Å³, or 21% of a mean atom's volume. This state has no moments, and no run started with one on the solute.", "No site between the atoms was calculated, and C usually prefers one in a metal. The cell was relaxed again after the C had been pushed 0.3 Å off its place, so that no symmetry could hold it. That lowered the cell's energy by 0.67 eV for the lone C on Ge, and the results above are for that form. A lower form may still have been missed. Zero-point motion and the entropy of vibrations are left out.", "The remaining notes are on the crystal's structure and ground state.", "Another structure of this formula, one from the Materials Project in space group P4_2/n, lies 42 meV per atom below the crystal.", "The magnetic order is undecided, since the lowest states are too close to rank with confidence. DFT often gives a metal weak moments that the real one lacks, so this one's may not be real."]}, "run_times": {"this_property": ["Choice of a supercell: 3 s on 16 vCPUs (AMD EPYC).", "r²SCAN single point, 2 runs (8 atoms, 1,024 k-points, spin-polarised): 19 to 21 s each on 4 vCPUs (AMD EPYC).", "r²SCAN single point, 4 runs (8 atoms, 1,024 k-points, spin-polarised): 31 to 42 s each on 4 vCPUs (AMD EPYC), summing to 2.3 min.", "r²SCAN single point, 2 runs (64 atoms, 128 k-points): 59 s to 6.6 min each on 16 vCPUs (AMD EPYC).", "r²SCAN relaxation in a fixed cell, 7 runs (64 atoms, 3×3×3 k-mesh): from 44 s (spin-polarised, 3 steps) to 5.8 min (spin-polarised, 4 steps) on 16 vCPUs (AMD EPYC), summing to 18 min.", "Together these used 7.1 vCPU-hours.", "Its runs, timed or not, include those on the perfect crystal, but not any shared ones behind its elements' energies and its competing phases."]}}